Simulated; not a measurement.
{"material": "amorphous Zr₀.₈Ti₀.₂O₁.₄₅N₀.₃₆ on 4H-SiC", "family": "amorphous insulators on GaN and silicon carbide", "design": {"channel": "4H-SiC", "host": "Zr", "guest": "Ti", "share": 0.2, "nitrogen": 0.2}, "what": "one cell of amorphous Zr₀.₈Ti₀.₂O₁.₄₅N₀.₃₆", "formula": "Ti7Zr28N12O52", "method": "Quenched from the melt with the learned potential PET-MAD, which also gave the vibrations, and relaxed with its cell in r²SCAN (our DFT code). The gap with vibrations is from one snapshot, so its difference from the gap at rest is noisy. A gap is at Γ. It passes over one filled level for every 20 anions, and up to as many empty ones that are spread over fewer than ten atoms. The optical permittivity is from r²SCAN in VASP.", "check_against_measurements": {"summary": "Barriers for holes were compared with 18 photoemission values from three groups, mostly of simple oxides on GaN. A change of insulator within one group's values was 0.63 eV off, against 1.03 eV for predicting no change, but among the metal oxides alone it was hardly better than predicting no change. Barriers for electrons failed the same check (1.6 eV off, no better than no change), and oxynitrides, the interface's own dipole and the other properties are unchecked.", "properties": {"barrier for holes": {"bar": "missed, with an error in a change of 0.63 eV, where 0.5 was allowed and predicting no change gives 1.03", "least_change_taken_as_resolved": "0.65 eV"}}, "failed": {"barrier for electrons": "an error in a change of 1.63 eV, against a bar of 0.50 and 1.60 for predicting no change"}}, "known_limit": "Against 12 measured cases on GaN and SiC, ten of this method's conduction edges were within about 0.8 eV, as often high as low. MgO's was about 3 eV too low, and that of an oxide of Al and Ti 1.5 eV too high. So a change in the barrier for electrons between insulators was no better than predicting none.", "caveats": ["By our own rule, a cell is partly crystallised if its cations' strongest Bragg peak is over half a perfect crystal's. Glassy ones have 0.15 to 0.4 of it, and some lie between.", "The hybrid's gaps of these glasses can miss those of real films by about 2 eV either way. Silica's is 9.9 eV against a measured 8.9 (Afanas'ev and Stesmans, 2000), and MgO's barriers on GaN are 2.3 eV for holes and 0.1 for electrons, against a measured 1.2 and 2.8 (Supardan and colleagues, 2019)."], "quench_ps": 13.8, "partly_crystallised": false, "density_g_cm3": 4.915, "optical_permittivity_zz": 5.177, "gap_ev": {"r2scan": 3.163, "hse06": 4.161, "dielectric_dependent_pbe0": 4.429, "dielectric_dependent_pbe0_with_vibrations": 4.241}, "cations": {"Ti": {"anions_around": 5.429, "median_bond_angstrom": 1.951}, "Zr": {"anions_around": 6.214, "median_bond_angstrom": 2.145}}, "largest_force_left_ev_angstrom": 0.041, "structure_from_learned_potential": {"lattice_angstrom": [[10.963, 0.0, 0.0], [0.0, 10.963, 0.0], [0.0, 0.0, 10.963]], "sites_fractional": [["O", 0.9422, 0.8533, 0.2364], ["Zr", 0.5106, 0.9574, 0.859], ["Zr", 0.1383, 0.4058, 0.0421], ["O", 0.0822, 0.876, 0.6424], ["N", 0.5082, 0.2684, 0.1024], ["O", 0.8575, 0.3855, 0.7621], ["O", 0.6815, 0.6959, 0.3216], ["Ti", 0.8863, 0.5098, 0.8552], ["O", 0.4574, 0.0215, 0.0612], ["O", 0.6906, 0.7286, 0.0737], ["Zr", 0.0528, 0.9562, 0.4904], ["O", 0.3739, 0.4508, 0.2468], ["O", 0.7161, 0.9184, 0.2411], ["O", 0.3657, 0.6047, 0.6731], ["N", 0.2926, 0.5027, 0.9606], ["Zr", 0.4312, 0.3676, 0.9404], ["O", 0.2117, 0.0508, 0.097], ["O", 0.5685, 0.7779, 0.7903], ["Zr", 0.4799, 0.7448, 0.6239], ["O", 0.6419, 0.8428, 0.5512], ["O", 0.9751, 0.3929, 0.1645], ["Zr", 0.8369, 0.8493, 0.0815], ["O", 0.2021, 0.6642, 0.3967], ["O", 0.9361, 0.6599, 0.7258], ["Zr", 0.2921, 0.8897, 0.0342], ["O", 0.8761, 0.839, 0.9046], ["O", 0.9224, 0.187, 0.2612], ["N", 0.9073, 0.0416, 0.0466], ["Zr", 0.9868, 0.5992, 0.5378], ["Zr", 0.2354, 0.2286, 0.4789], ["Ti", 0.6058, 0.1441, 0.0245], ["Zr", 0.3428, 0.6071, 0.1232], ["O", 0.7056, 0.1679, 0.1706], ["O", 0.0416, 0.2369, 0.9987], ["O", 0.166, 0.5382, 0.1809], ["O", 0.1233, 0.5225, 0.6249], ["O", 0.4386, 0.9191, 0.2856], ["Zr", 0.7759, 0.301, 0.6202], ["O", 0.3399, 0.9174, 0.8563], ["O", 0.8141, 0.6875, 0.5255], ["O", 0.8048, 0.2359, 0.4501], ["Zr", 0.48, 0.4575, 0.6234], ["Ti", 0.8606, 0.5214, 0.1548], ["O", 0.1783, 0.7141, 0.8298], ["O", 0.3888, 0.8487, 0.5063], ["Zr", 0.5605, 0.7948, 0.2036], ["Zr", 0.8729, 0.2373, 0.0831], ["O", 0.549, 0.0217, 0.6854], ["Zr", 0.7717, 0.097, 0.3281], ["Zr", 0.8245, 0.0373, 0.8551], ["O", 0.5645, 0.4286, 0.4244], ["Zr", 0.0638, 0.7059, 0.249], ["O", 0.5913, 0.3007, 0.6466], ["N", 0.1208, 0.3606, 0.3923], ["Zr", 0.8185, 0.8135, 0.3811], ["Zr", 0.439, 0.0268, 0.4475], ["O", 0.7501, 0.1996, 0.9398], ["N", 0.848, 0.9775, 0.4661], ["O", 0.3381, 0.396, 0.5122], ["N", 0.5025, 0.1672, 0.8747], ["Zr", 0.3531, 0.1543, 0.1554], ["Zr", 0.5547, 0.4014, 0.2293], ["O", 0.6164, 0.0754, 0.4465], ["Zr", 0.5796, 0.6396, 0.9426], ["N", 0.7419, 0.4481, 0.2535], ["Ti", 0.0629, 0.0598, 0.9895], ["O", 0.0006, 0.7669, 0.4307], ["Zr", 0.2136, 0.553, 0.7842], ["Ti", 0.4718, 0.1931, 0.7126], ["O", 0.7447, 0.616, 0.8477], ["Ti", 0.3058, 0.8028, 0.3378], ["Zr", 0.9379, 0.3557, 0.3594], ["Zr", 0.7081, 0.5446, 0.433], ["N", 0.234, 0.7708, 0.1778], ["O", 0.3598, 0.1301, 0.5905], ["N", 0.6002, 0.604, 0.5955], ["O", 0.1966, 0.9231, 0.3806], ["Zr", 0.7505, 0.7252, 0.6976], ["O", 0.4369, 0.6813, 0.2845], ["N", 0.449, 0.7544, 0.0372], ["Zr", 0.2494, 0.4883, 0.3775], ["N", 0.3455, 0.1578, 0.3435], ["N", 0.8598, 0.4511, 0.5173], ["O", 0.827, 0.4471, 0.0034], ["O", 0.9337, 0.6706, 0.1033], ["Ti", 0.712, 0.9934, 0.5848], ["O", 0.056, 0.4863, 0.8919], ["O", 0.0906, 0.1298, 0.5186], ["O", 0.6723, 0.9752, 0.9614], ["O", 0.7921, 0.906, 0.7134], ["O", 0.0098, 0.0337, 0.8267], ["O", 0.3738, 0.3351, 0.751], ["O", 0.5244, 0.5149, 0.0784], ["Zr", 0.0398, 0.8305, 0.8107], ["O", 0.5293, 0.491, 0.8364], ["O", 0.2755, 0.2833, 0.0462], ["O", 0.9506, 0.5651, 0.3257], ["O", 0.785, 0.1296, 0.6866], ["O", 0.1127, 0.8885, 0.9753]]}, "structure_after_r2scan": {"lattice_angstrom": [[10.954, -0.092, 0.134], [-0.092, 11.15, -0.141], [0.134, -0.141, 10.764]], "sites_fractional": [["O", 0.9403, 0.852, 0.2284], ["Zr", 0.5098, 0.9631, 0.8569], ["Zr", 0.1363, 0.4049, 0.0337], ["O", 0.0798, 0.8666, 0.6381], ["N", 0.5116, 0.2741, 0.1056], ["O", 0.8603, 0.3867, 0.7607], ["O", 0.6832, 0.6927, 0.32], ["Ti", 0.8867, 0.5091, 0.8582], ["O", 0.4567, 0.0275, 0.0605], ["O", 0.6836, 0.7339, 0.0682], ["Zr", 0.0524, 0.9576, 0.4923], ["O", 0.3602, 0.4625, 0.263], ["O", 0.7154, 0.916, 0.2404], ["O", 0.3709, 0.6037, 0.662], ["N", 0.2935, 0.5019, 0.9542], ["Zr", 0.4313, 0.3691, 0.9433], ["O", 0.2112, 0.0541, 0.0982], ["O", 0.5705, 0.7796, 0.7931], ["Zr", 0.49, 0.7447, 0.6218], ["O", 0.6453, 0.8427, 0.5337], ["O", 0.974, 0.3882, 0.1649], ["Zr", 0.8343, 0.8478, 0.0777], ["O", 0.1914, 0.664, 0.3962], ["O", 0.9424, 0.6583, 0.7247], ["Zr", 0.2929, 0.8911, 0.043], ["O", 0.8737, 0.8335, 0.8933], ["O", 0.9259, 0.1866, 0.2573], ["N", 0.9059, 0.0387, 0.0443], ["Zr", 0.9909, 0.6098, 0.532], ["Zr", 0.2368, 0.2233, 0.4811], ["Ti", 0.6086, 0.1479, 0.024], ["Zr", 0.3326, 0.6067, 0.1311], ["O", 0.7069, 0.1636, 0.1683], ["O", 0.0438, 0.2314, 0.992], ["O", 0.1517, 0.5478, 0.1582], ["O", 0.1359, 0.5313, 0.6044], ["O", 0.4356, 0.9165, 0.284], ["Zr", 0.7786, 0.298, 0.6216], ["O", 0.341, 0.9118, 0.8617], ["O", 0.8189, 0.6919, 0.5276], ["O", 0.8082, 0.2389, 0.4472], ["Zr", 0.4907, 0.4583, 0.6317], ["Ti", 0.8594, 0.5175, 0.159], ["O", 0.1826, 0.7107, 0.83], ["O", 0.3919, 0.8426, 0.5085], ["Zr", 0.5579, 0.7925, 0.2092], ["Zr", 0.8752, 0.2357, 0.0804], ["O", 0.541, 0.017, 0.6761], ["Zr", 0.7739, 0.0962, 0.3249], ["Zr", 0.8282, 0.0355, 0.8499], ["O", 0.5591, 0.4409, 0.4336], ["Zr", 0.0579, 0.7046, 0.2381], ["O", 0.5946, 0.2992, 0.6446], ["N", 0.1279, 0.3581, 0.3942], ["Zr", 0.8132, 0.8163, 0.3823], ["Zr", 0.4369, 0.0215, 0.4503], ["O", 0.7544, 0.1978, 0.936], ["N", 0.848, 0.9822, 0.4635], ["O", 0.3395, 0.3836, 0.5293], ["N", 0.5059, 0.1659, 0.8718], ["Zr", 0.3529, 0.1596, 0.1549], ["Zr", 0.5423, 0.4128, 0.2355], ["O", 0.6159, 0.0748, 0.4439], ["Zr", 0.5723, 0.6433, 0.9432], ["N", 0.7323, 0.4508, 0.2509], ["Ti", 0.0639, 0.0561, 0.9895], ["O", 0.997, 0.773, 0.4211], ["Zr", 0.2162, 0.553, 0.7804], ["Ti", 0.4704, 0.1946, 0.7114], ["O", 0.746, 0.6117, 0.8517], ["Ti", 0.3001, 0.7991, 0.3485], ["Zr", 0.9461, 0.3537, 0.3596], ["Zr", 0.7147, 0.547, 0.4356], ["N", 0.2306, 0.773, 0.1842], ["O", 0.3546, 0.1274, 0.5932], ["N", 0.6121, 0.6068, 0.6052], ["O", 0.2084, 0.9318, 0.3963], ["Zr", 0.7577, 0.7247, 0.7073], ["O", 0.4312, 0.6837, 0.2929], ["N", 0.4431, 0.7526, 0.0435], ["Zr", 0.2485, 0.4904, 0.4195], ["N", 0.3511, 0.1551, 0.3445], ["N", 0.8644, 0.4554, 0.516], ["O", 0.8338, 0.4376, 0.0031], ["O", 0.9221, 0.6662, 0.0962], ["Ti", 0.7075, 0.9931, 0.5817], ["O", 0.0595, 0.4816, 0.8804], ["O", 0.0871, 0.1295, 0.5239], ["O", 0.6711, 0.9797, 0.9562], ["O", 0.7803, 0.9086, 0.7113], ["O", 0.0157, 0.0248, 0.8237], ["O", 0.3786, 0.3315, 0.7569], ["O", 0.5146, 0.5179, 0.0801], ["Zr", 0.0463, 0.8256, 0.8115], ["O", 0.5304, 0.4913, 0.8327], ["O", 0.2771, 0.289, 0.0485], ["O", 0.9484, 0.563, 0.3218], ["O", 0.7855, 0.1291, 0.685], ["O", 0.1111, 0.8863, 0.9818]]}, "run_times": ["r²SCAN and HSE06 on the channel's crystal in our DFT code (8 atoms): 8 s on 16 vCPUs (Intel Xeon).", "melt, quench and vibrations of the glass with PET-MAD, 6 runs (99 atoms): 643 to 735 s each on 4 vCPUs (Intel Xeon).", "r²SCAN relaxation of the glass in our DFT code, 6 runs (99 atoms): 232 to 720 s each on 16 vCPUs (Intel Xeon).", "levels of the glass in our DFT code, once with HSE06 and twice with dielectric-dependent PBE0, 6 runs (99 atoms): 301 to 683 s each on 16 vCPUs (Intel Xeon).", "melt and quench of the insulator on the channel with PET-MAD, 10 runs (277 atoms): 645 to 2,069 s each on 16 vCPUs (AMD EPYC, Intel Xeon).", "r²SCAN relaxation of the stack in our DFT code, 10 runs (373 atoms): 207 to 551 s each on 16 vCPUs (Intel Xeon)."]}